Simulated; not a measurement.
{"material": "amorphous SiO₂/largely crystalline HfO₂ with an oxide layer of 75% Ge and 25% Ti", "family": "dipole layers between amorphous silica and largely crystalline hafnia", "design": {"dopant": "Ge", "codopant": "Ti", "share": 25}, "added_cations_1e14_per_cm2": {"Ge": 5.44, "Ti": 1.81}, "method": "Learned potentials made this structure. NEP89 quenched the two films, and PET-MAD relaxed them, and then, with every mass set to 25 u, melted the middle of the stack at 5000 K, held it at 3200 K for 4.5 ps, cooled it to 1400 K in 9 ps and then to 100 K, and relaxed it. r²SCAN at 500 eV (PAW, Γ point, dipole correction) then relaxed it for up to 12 steps, towards 0.12 eV/Å. Atoms tagged 0 stayed where the potentials put them, and those tagged 2 moved as one body. The undoped stacks' and crystalline oxides' values were calculated beforehand in the DFT code, with the same PAW files. A threshold shift is the vacuum step of a blank, which is the same stack with a layer of HfO₂, less this stack's.", "check_against_measurements": "This method missed its check: for six elements, differences between mean shifts were 0.32 V off, where 0.25 was allowed and predicting no change gives 0.44. That supports a large change's direction, and not its size. The other quantities are unchecked. No measured shift was compared for Ge. Measured with Ti alone, in other stacks: about +0.25 V for 1 nm of its oxide (Maeng et al., Applied Physics Letters 96, 082905, 2010).", "limits": "There is no silicon channel, gate metal or fixed charge, and the layer was put at the interface by hand. The potentials have no explicit long-range electrostatics. PET-MAD's energies favour large dipoles more than r²SCAN's do, so it probably exaggerates differences between layers. The slab's free faces can set its gap. The melt's height is fixed by an assumed volume for each oxide, which the added thickness mostly repeats.", "note": "This is one small glass. Its step scatters from glass to glass by 0.6 to 1.2 V, depending on the layer, so only the mean of many is a prediction. A state's shares are as the DFT code divides it among the atoms, and another division would give other shares.", "zero_of_the_shifts": "The blank only adds HfO₂ to HfO₂, which should shift nothing, yet its vacuum step lies 0.26 ± 0.05 V from that of the stack with no layer, for an unknown cause. So the zero of these shifts is unsure by about that much, and those from the blank were mostly more negative than the measured ones. This layer's mean shift is negative from the blank and positive from the stack with no layer, so the calculation doesn't show which way it moves a threshold.", "threshold_shift_of_all_cells_V": {"mean": -0.03, "standard_error": 0.064, "cells": 124, "mean_from_the_stack_with_no_layer": 0.237}, "r2SCAN": {"vacuum_step_hafnia_less_silica_eV": -2.016, "slab_gap_eV": 3.963, "highest_filled_state_shares": {"O": 0.95, "Si": 0.0, "Hf": 0.03, "Ge": 0.02, "Ti": 0.0}, "lowest_empty_state_shares": {"O": 0.46, "Si": 0.01, "Hf": 0.23, "Ge": 0.15, "Ti": 0.16}, "threshold_shift_V": 0.726, "largest_force_left_eV_per_angstrom": 0.043, "dopants": {"Ge": {"effective_coordination_number": 4.17, "oxygen_bond_angstrom": 1.778, "share_of_its_oxygens_on_Si": 0.26, "share_of_its_oxygens_on_Hf": 0.57}, "Ti": {"effective_coordination_number": 3.92, "oxygen_bond_angstrom": 1.826, "share_of_its_oxygens_on_Si": 0.38, "share_of_its_oxygens_on_Hf": 0.38}}, "Si_O_Si_bridges": 43, "oxygens_on_one_Si": 10, "O_O_bonds": 0}, "structure_from_the_learned_potentials": {"cell_angstrom": [10.5, 10.5, 29.0], "elements": "O Si O Si O O O Si Si Si Si O O O O O O O Si O O O O O O O O Si Si O O O Si Si Si Si O O O O O Si O Si Si O O Si O O O Si Si Si O O Si O O O O O O O O O O Si Si O O Si O O O Hf Hf O O O O Hf Hf O O Hf O O O Hf Hf O Hf O O O O O O Hf Hf Hf O Hf Hf O O O O O O O O O Hf Hf Hf O O O O Hf Hf O O O Hf O O Hf O Hf Hf O Hf O O O O Hf O O O O O O O Ge O Ge O Ge O O O Ge O O O Ge O O Ge Ti O O Ti O", "tags": "000111001000100001110011001000101100001100001110000111111100111110111110122111221122221221111121112222111211111111122221222222111121212122122222111111111111111111111111", "positions_angstrom": [[5.39, 8.342, 5.771], [2.246, 3.444, 5.855], [2.34, 6.485, 7.839], [3.567, 8.849, 10.716], [9.19, 5.351, 10.608], [4.074, 2.515, 15.028], [1.194, 2.421, 5.137], [0.856, 8.887, 6.354], [7.829, 4.732, 10.007], [4.861, 2.137, 6.47], [2.404, 6.354, 6.21], [0.125, 1.775, 7.463], [9.728, 9.193, 10.24], [1.341, 10.381, 5.916], [5.27, 7.155, 8.087], [6.27, 3.005, 6.482], [5.158, 4.375, 8.33], [1.524, 1.808, 9.711], [2.093, 0.838, 10.89], [3.859, 0.119, 14.641], [3.773, 2.955, 5.563], [7.704, 4.504, 8.365], [3.713, 3.557, 17.463], [3.338, 3.772, 10.075], [3.962, 6.274, 5.841], [1.108, 8.76, 7.951], [2.489, 7.822, 10.1], [6.443, 4.4, 7.334], [5.823, 9.786, 6.385], [7.312, 9.922, 5.796], [6.26, 9.594, 12.793], [1.628, 7.661, 5.615], [5.706, 5.483, 12.003], [6.468, 2.731, 11.453], [0.986, 2.712, 8.443], [5.941, 8.342, 8.942], [6.418, 5.698, 6.342], [5.719, 9.681, 8.014], [3.117, 10.308, 10.171], [3.494, 8.823, 12.323], [4.353, 1.982, 8.021], [0.433, 1.247, 5.959], [5.031, 0.62, 5.911], [8.786, 10.09, 6.349], [10.154, 9.528, 11.788], [7.429, 10.408, 10.395], [5.089, 8.502, 10.292], [1.553, 7.498, 8.853], [9.752, 8.802, 6.086], [9.444, 0.815, 5.497], [1.853, 4.984, 5.52], [2.963, 4.704, 11.366], [0.184, 5.237, 10.03], [7.358, 0.01, 12.034], [8.882, 10.236, 12.516], [3.028, 1.514, 12.066], [4.05, 1.014, 15.98], [5.449, 2.356, 10.261], [0.121, 3.906, 9.09], [8.699, 10.322, 7.964], [7.544, 8.182, 9.118], [6.627, 5.648, 10.654], [2.928, 4.057, 12.861], [0.27, 6.65, 9.267], [0.889, 0.068, 11.658], [2.088, 3.343, 7.454], [1.436, 5.183, 11.072], [8.4, 9.558, 9.383], [4.532, 3.124, 9.174], [7.784, 3.268, 10.701], [6.863, 1.508, 12.4], [5.295, 6.881, 6.485], [8.62, 7.491, 19.598], [7.737, 0.583, 23.858], [7.409, 9.333, 22.045], [4.62, 5.926, 19.792], [6.86, 0.609, 18.34], [0.672, 7.582, 20.248], [10.178, 0.588, 23.808], [4.881, 9.34, 21.849], [8.271, 9.432, 17.882], [0.629, 2.334, 16.091], [1.047, 4.083, 22.334], [2.486, 4.082, 23.86], [4.928, 7.588, 23.807], [8.883, 5.834, 23.434], [8.701, 4.015, 19.94], [7.737, 4.083, 23.863], [2.16, 2.333, 22.046], [9.769, 2.24, 19.681], [7.039, 7.558, 18.148], [1.287, 4.288, 16.506], [7.171, 3.974, 18.419], [3.566, 1.241, 19.711], [2.487, 0.582, 23.86], [8.748, 0.514, 19.958], [8.296, 2.185, 18.191], [0.969, 2.225, 18.278], [7.409, 2.335, 22.047], [3.632, 5.833, 23.435], [3.633, 9.332, 23.434], [6.297, 4.085, 22.335], [9.524, 3.55, 15.93], [9.78, 5.745, 19.681], [9.671, 9.261, 19.745], [2.159, 9.333, 22.046], [5.953, 4.177, 20.283], [5.952, 7.607, 20.176], [3.417, 7.651, 20.128], [0.759, 4.184, 20.062], [0.838, 8.445, 15.52], [3.466, 4.065, 19.996], [5.838, 2.36, 18.795], [4.158, 5.81, 11.552], [2.071, 4.391, 18.38], [1.046, 0.584, 22.335], [8.883, 2.334, 23.436], [10.178, 4.089, 23.804], [10.132, 2.34, 21.85], [0.868, 0.508, 20.066], [7.738, 7.583, 23.859], [1.047, 7.584, 22.332], [8.882, 9.333, 23.434], [2.487, 7.582, 23.858], [10.131, 9.343, 21.848], [10.131, 5.842, 21.849], [4.616, 9.316, 19.79], [6.071, 0.274, 20.178], [2.85, 9.592, 18.637], [9.783, 9.445, 16.412], [2.159, 5.832, 22.045], [1.924, 7.717, 18.702], [6.297, 7.584, 22.334], [5.759, 9.126, 18.159], [6.296, 0.583, 22.333], [6.023, 5.792, 18.37], [7.41, 5.833, 22.048], [10.178, 7.588, 23.805], [0.367, 9.049, 18.145], [3.632, 2.332, 23.436], [4.882, 2.339, 21.851], [4.927, 4.088, 23.807], [4.928, 0.585, 23.806], [4.881, 5.842, 21.85], [6.877, 7.054, 16.198], [9.947, 0.803, 16.129], [2.626, 1.053, 16.85], [10.251, 7.75, 14.308], [8.687, 5.449, 17.801], [2.867, 2.471, 13.523], [4.556, 5.366, 15.266], [2.151, 0.785, 18.713], [5.8, 3.887, 12.384], [4.726, 8.029, 14.808], [5.42, 0.832, 16.769], [4.614, 2.711, 20.002], [0.054, 8.175, 12.617], [6.448, 3.725, 16.525], [3.149, 6.098, 18.283], [5.758, 6.628, 14.956], [0.62, 6.049, 18.141], [1.409, 2.109, 14.318], [4.786, 3.901, 16.155], [10.059, 5.157, 16.378], [6.248, 6.344, 13.264], [10.083, 6.066, 14.794], [4.647, 9.318, 13.618], [8.825, 8.602, 14.893]]}, "structure_after_r2SCAN": {"cell_angstrom": [10.5, 10.5, 29.0], "elements": "O Si O Si O O O Si Si Si Si O O O O O O O Si O O O O O O O O Si Si O O O Si Si Si Si O O O O O Si O Si Si O O Si O O O Si Si Si O O Si O O O O O O O O O O Si Si O O Si O O O Hf Hf O O O O Hf Hf O O Hf O O O Hf Hf O Hf O O O O O O Hf Hf Hf O Hf Hf O O O O O O O O O Hf Hf Hf O O O O Hf Hf O O O Hf O O Hf O Hf Hf O Hf O O O O Hf O O O O O O O Ge O Ge O Ge O O O Ge O O O Ge O O Ge Ti O O Ti O", "tags": "000111001000100001110011001000101100001100001110000111111100111110111110122111221122221221111121112222111211111111122221222222111121212122122222111111111111111111111111", "positions_angstrom": [[5.39, 8.342, 5.771], [2.246, 3.444, 5.855], [2.34, 6.485, 7.839], [3.562, 8.828, 10.672], [9.171, 5.38, 10.584], [3.821, 2.543, 14.798], [1.194, 2.421, 5.137], [0.856, 8.887, 6.354], [7.82, 4.743, 9.99], [4.861, 2.137, 6.47], [2.404, 6.354, 6.21], [0.125, 1.775, 7.463], [9.722, 9.23, 10.196], [1.341, 10.381, 5.916], [5.27, 7.155, 8.087], [6.27, 3.005, 6.482], [5.158, 4.375, 8.33], [1.514, 1.786, 9.674], [2.099, 0.794, 10.799], [3.577, 0.161, 14.405], [3.773, 2.955, 5.563], [7.704, 4.504, 8.365], [3.36, 3.634, 17.147], [3.283, 3.776, 10.003], [3.962, 6.274, 5.841], [1.108, 8.76, 7.951], [2.474, 7.788, 10.108], [6.443, 4.4, 7.334], [5.823, 9.786, 6.385], [7.312, 9.922, 5.796], [6.24, 9.648, 12.764], [1.628, 7.661, 5.615], [5.655, 5.511, 11.904], [6.451, 2.771, 11.458], [0.986, 2.712, 8.443], [5.941, 8.342, 8.942], [6.418, 5.698, 6.342], [5.719, 9.681, 8.014], [3.114, 10.265, 10.076], [3.466, 8.813, 12.272], [4.353, 1.982, 8.021], [0.433, 1.247, 5.959], [5.031, 0.62, 5.911], [8.786, 10.09, 6.349], [10.15, 9.558, 11.73], [7.411, 10.444, 10.38], [5.088, 8.482, 10.29], [1.553, 7.498, 8.853], [9.752, 8.802, 6.086], [9.444, 0.815, 5.497], [1.853, 4.984, 5.52], [2.911, 4.742, 11.262], [0.148, 5.27, 9.972], [7.355, 0.058, 12.017], [8.899, 10.301, 12.463], [3.057, 1.506, 11.922], [3.726, 1.057, 15.737], [5.424, 2.394, 10.274], [0.121, 3.906, 9.09], [8.699, 10.322, 7.964], [7.539, 8.194, 9.129], [6.602, 5.663, 10.586], [2.825, 4.075, 12.738], [0.227, 6.672, 9.194], [0.922, 0.046, 11.616], [2.088, 3.343, 7.454], [1.406, 5.26, 10.992], [8.378, 9.582, 9.374], [4.517, 3.13, 9.16], [7.773, 3.295, 10.708], [6.858, 1.551, 12.4], [5.295, 6.881, 6.485], [8.176, 7.456, 19.227], [7.24, 0.585, 23.5], [6.912, 9.335, 21.686], [4.153, 5.939, 19.422], [6.471, 0.636, 18.062], [0.214, 7.577, 19.872], [9.68, 0.59, 23.449], [4.383, 9.342, 21.49], [7.813, 9.441, 17.567], [0.25, 2.239, 15.688], [0.549, 4.085, 21.975], [1.989, 4.084, 23.502], [4.43, 7.59, 23.448], [8.385, 5.836, 23.075], [8.229, 4.008, 19.669], [7.24, 4.085, 23.504], [1.662, 2.335, 21.687], [9.323, 2.255, 19.332], [6.567, 7.624, 17.909], [0.867, 4.195, 16.158], [6.746, 3.985, 18.123], [3.119, 1.239, 19.358], [1.99, 0.584, 23.501], [8.281, 0.524, 19.613], [7.889, 2.202, 17.841], [0.508, 2.179, 17.895], [6.912, 2.337, 21.688], [3.134, 5.835, 23.076], [3.135, 9.334, 23.075], [5.799, 4.087, 21.976], [9.15, 3.429, 15.446], [9.361, 5.71, 19.309], [9.207, 9.262, 19.414], [1.662, 9.335, 21.687], [5.463, 4.21, 19.932], [5.47, 7.624, 19.837], [2.944, 7.671, 19.721], [0.291, 4.15, 19.678], [0.447, 8.222, 15.484], [2.982, 4.064, 19.65], [5.428, 2.366, 18.508], [4.117, 5.824, 11.449], [1.648, 4.403, 18.003], [0.548, 0.586, 21.976], [8.386, 2.336, 23.077], [9.68, 4.091, 23.445], [9.634, 2.342, 21.491], [0.404, 0.532, 19.742], [7.24, 7.585, 23.501], [0.55, 7.586, 21.973], [8.385, 9.335, 23.076], [1.989, 7.584, 23.499], [9.634, 9.345, 21.489], [9.633, 5.844, 21.49], [4.113, 9.358, 19.43], [5.606, 0.268, 19.85], [2.362, 9.618, 18.268], [9.306, 9.352, 16.099], [1.662, 5.834, 21.687], [1.452, 7.723, 18.289], [5.799, 7.586, 21.975], [5.265, 9.14, 17.824], [5.799, 0.585, 21.975], [5.6, 5.81, 18.036], [6.912, 5.835, 21.689], [9.681, 7.59, 23.446], [-0.102, 9.106, 17.841], [3.135, 2.334, 23.077], [4.384, 2.341, 21.493], [4.43, 4.09, 23.448], [4.43, 0.587, 23.447], [4.383, 5.844, 21.491], [6.73, 7.017, 16.002], [9.626, 0.661, 15.69], [2.28, 1.116, 16.542], [10.024, 7.616, 14.092], [8.371, 5.238, 17.466], [2.691, 2.47, 13.313], [4.297, 5.467, 14.997], [1.686, 0.798, 18.371], [5.778, 3.944, 12.365], [4.633, 8.14, 14.756], [5.098, 0.854, 16.499], [4.142, 2.723, 19.651], [0.043, 8.182, 12.512], [6.113, 3.736, 16.212], [2.715, 6.103, 17.909], [5.575, 6.67, 14.771], [0.21, 6.03, 17.776], [1.165, 2.103, 13.973], [4.46, 3.975, 15.861], [9.643, 5.02, 15.981], [6.155, 6.445, 13.126], [9.778, 5.919, 14.393], [4.588, 9.405, 13.532], [8.543, 8.465, 14.515]]}, "run_times": ["melt and quench of 2 cells with the learned potential PET-MAD, 64 runs (168 atoms): 2,478 to 6,967 s each on 4 vCPUs (AMD EPYC, Intel Xeon).", "r²SCAN relaxation, 127 runs (168 atoms): 91 to 1,007 s each on 16 vCPUs (AMD EPYC, Intel Xeon).", "HSE06 single point, 4 runs (168 atoms): 656 to 1,028 s each on 16 vCPUs (AMD EPYC, Intel Xeon)."]}